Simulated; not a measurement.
{"material": "amorphous Hf₀.₆Ti₀.₄O₂ on GaN", "family": "amorphous insulators on GaN and silicon carbide", "design": {"channel": "GaN", "host": "Hf", "guest": "Ti", "share": 0.4, "nitrogen": 0}, "what": "one periodic stack of amorphous Hf₀.₆Ti₀.₄O₂ and GaN(0001), with two interfaces", "formula": "Ga120Hf21Ti14H18N120O79", "method": "Quenched from the melt with the learned potential PET-MAD, and partly relaxed in r²SCAN with the channel's inner planes held. The barriers use this stack's line-up, HSE06 edges for the channel, and dielectric-dependent PBE0 edges for the vibrating glass. The channel is two mirrored halves, whose backs are capped with hydrogen and face each other across a gap.", "check_against_measurements": {"summary": "Barriers for holes were compared with 18 photoemission values from three groups, mostly of simple oxides on GaN. A change of insulator within one group's values was 0.63 eV off, against 1.03 eV for predicting no change, but among the metal oxides alone it was hardly better than predicting no change. Barriers for electrons failed the same check (1.6 eV off, no better than no change), and oxynitrides, the interface's own dipole and the other properties are unchecked.", "properties": {"barrier for holes": {"bar": "missed, with an error in a change of 0.63 eV, where 0.5 was allowed and predicting no change gives 1.03", "least_change_taken_as_resolved": "0.65 eV"}}, "failed": {"barrier for electrons": "an error in a change of 1.63 eV, against a bar of 0.50 and 1.60 for predicting no change"}}, "known_limit": "Against 12 measured cases on GaN and SiC, ten of this method's conduction edges were within about 0.8 eV, as often high as low. MgO's was about 3 eV too low, and that of an oxide of Al and Ti 1.5 eV too high. So a change in the barrier for electrons between insulators was no better than predicting none.", "caveats": ["By our own rule, a cell is partly crystallised if its cations' strongest Bragg peak is over half a perfect crystal's. Glassy ones have 0.15 to 0.4 of it, and some lie between.", "The hybrid's gaps of these glasses can miss those of real films by about 2 eV either way. Silica's is 9.9 eV against a measured 8.9 (Afanas'ev and Stesmans, 2000), and MgO's barriers on GaN are 2.3 eV for holes and 0.1 for electrons, against a measured 1.2 and 2.8 (Supardan and colleagues, 2019)."], "against_photoemission": "This very pair wasn't compared. In the check's HfO₂ on GaN, the barrier for holes is 0.31 eV above the median of 2 series of measurements (whose values span 1.3 eV). This design may miss by another amount.", "quench_ps": 13.8, "partly_crystallised": false, "strongest_bragg_peak_of_the_cations": 0.229, "barriers_ev": {"electrons": 1.166, "holes": 1.013}, "r2scan_gap_at_one_k_point_ev": 2.212, "largest_force_left_ev_angstrom": 0.045, "structure_from_learned_potential": {"lattice_angstrom": [[9.567, 5.524, 0.0], [-9.567, 5.524, 0.0], [0.0, 0.0, 44.14]], "sites_fractional": [["Ga", 0.0074, 0.5092, 0.637], ["Ga", 0.1717, 0.8435, 0.635], ["Ga", 0.0027, 0.003, 0.6352], ["Ga", 0.1667, 0.3365, 0.6361], ["Ga", 0.3435, 0.6714, 0.6372], ["Ga", 0.3396, 0.1711, 0.6352], ["Ga", 0.5015, 0.4983, 0.6339], ["Ga", 0.67, 0.8333, 0.6349], ["Ga", 0.5024, 0.002, 0.634], ["Ga", 0.6723, 0.3343, 0.6354], ["Ga", 0.839, 0.6696, 0.6383], ["Ga", 0.8363, 0.1687, 0.6364], ["N", 0.1776, 0.6758, 0.6223], ["N", 0.3366, 0.0053, 0.62], ["N", 0.1703, 0.1711, 0.6215], ["N", 0.3351, 0.5016, 0.6214], ["N", 0.506, 0.8353, 0.6205], ["N", 0.5052, 0.3345, 0.6206], ["N", 0.6713, 0.6665, 0.6217], ["N", 0.8357, 0.0015, 0.6215], ["N", 0.6707, 0.168, 0.6208], ["N", 0.8379, 0.5038, 0.6219], ["N", 0.0006, 0.8358, 0.6208], ["N", 0.0004, 0.3385, 0.6217], ["Ga", 0.1685, 0.6679, 0.5776], ["Ga", 0.3334, 0.0006, 0.5764], ["Ga", 0.1672, 0.1674, 0.5771], ["Ga", 0.3333, 0.5004, 0.5771], ["Ga", 0.5003, 0.833, 0.5767], ["Ga", 0.5009, 0.3331, 0.5766], ["Ga", 0.6684, 0.667, 0.5772], ["Ga", 0.8335, 0.0004, 0.577], ["Ga", 0.6675, 0.1669, 0.5768], ["Ga", 0.8343, 0.5011, 0.5775], ["Ga", 0.9995, 0.8333, 0.577], ["Ga", 0.9997, 0.3342, 0.5774], ["N", 0.0, 0.5, 0.5623], ["N", 0.1667, 0.8333, 0.5623], ["N", 0.0, 0.0, 0.5623], ["N", 0.1667, 0.3333, 0.5623], ["N", 0.3333, 0.6667, 0.5623], ["N", 0.3333, 0.1667, 0.5623], ["N", 0.5, 0.5, 0.5623], ["N", 0.6667, 0.8333, 0.5623], ["N", 0.5, 0.0, 0.5623], ["N", 0.6667, 0.3333, 0.5623], ["N", 0.8333, 0.6667, 0.5623], ["N", 0.8333, 0.1667, 0.5623], ["Ga", 0.0, 0.5, 0.518], ["Ga", 0.1667, 0.8333, 0.518], ["Ga", 0.0, 0.0, 0.518], ["Ga", 0.1667, 0.3333, 0.518], ["Ga", 0.3333, 0.6667, 0.518], ["Ga", 0.3333, 0.1667, 0.518], ["Ga", 0.5, 0.5, 0.518], ["Ga", 0.6667, 0.8333, 0.518], ["Ga", 0.5, 0.0, 0.518], ["Ga", 0.6667, 0.3333, 0.518], ["Ga", 0.8333, 0.6667, 0.518], ["Ga", 0.8333, 0.1667, 0.518], ["N", 0.1667, 0.6667, 0.5035], ["N", 0.3333, 1.0, 0.5035], ["N", 0.1667, 0.1667, 0.5035], ["N", 0.3333, 0.5, 0.5035], ["N", 0.5, 0.8333, 0.5035], ["N", 0.5, 0.3333, 0.5035], ["N", 0.6667, 0.6667, 0.5035], ["N", 0.8333, 1.0, 0.5035], ["N", 0.6667, 0.1667, 0.5035], ["N", 0.8333, 0.5, 0.5035], ["N", 0.0, 0.8333, 0.5035], ["N", 1.0, 0.3333, 0.5035], ["Ga", 0.1667, 0.6667, 0.4591], ["Ga", 0.3333, 1.0, 0.4591], ["Ga", 0.1667, 0.1667, 0.4591], ["Ga", 0.3333, 0.5, 0.4591], ["Ga", 0.5, 0.8333, 0.4591], ["Ga", 0.5, 0.3333, 0.4591], ["Ga", 0.6667, 0.6667, 0.4591], ["Ga", 0.8333, 1.0, 0.4591], ["Ga", 0.6667, 0.1667, 0.4591], ["Ga", 0.8333, 0.5, 0.4591], ["Ga", 0.0, 0.8333, 0.4591], ["Ga", 1.0, 0.3333, 0.4591], ["N", 0.0, 0.5, 0.4446], ["N", 0.1667, 0.8333, 0.4446], ["N", 0.0, 0.0, 0.4446], ["N", 0.1667, 0.3333, 0.4446], ["N", 0.3333, 0.6667, 0.4446], ["N", 0.3333, 0.1667, 0.4446], ["N", 0.5, 0.5, 0.4446], ["N", 0.6667, 0.8333, 0.4446], ["N", 0.5, 0.0, 0.4446], ["N", 0.6667, 0.3333, 0.4446], ["N", 0.8333, 0.6667, 0.4446], ["N", 0.8333, 0.1667, 0.4446], ["Ga", 0.0, 0.5, 0.4003], ["Ga", 0.1667, 0.8333, 0.4003], ["Ga", 0.0, 0.0, 0.4003], ["Ga", 0.1667, 0.3333, 0.4003], ["Ga", 0.3333, 0.6667, 0.4003], ["Ga", 0.3333, 0.1667, 0.4003], ["Ga", 0.5, 0.5, 0.4003], ["Ga", 0.6667, 0.8333, 0.4003], ["Ga", 0.5, 0.0, 0.4003], ["Ga", 0.6667, 0.3333, 0.4003], ["Ga", 0.8333, 0.6667, 0.4003], ["Ga", 0.8333, 0.1667, 0.4003], ["N", 0.1667, 0.6667, 0.3858], ["N", 0.3333, 1.0, 0.3858], ["N", 0.1667, 0.1667, 0.3858], ["N", 0.3333, 0.5, 0.3858], ["N", 0.5, 0.8333, 0.3858], ["N", 0.5, 0.3333, 0.3858], ["N", 0.6667, 0.6667, 0.3858], ["N", 0.8333, 1.0, 0.3858], ["N", 0.6667, 0.1667, 0.3858], ["N", 0.8333, 0.5, 0.3858], ["N", 0.0, 0.8333, 0.3858], ["N", 1.0, 0.3333, 0.3858], ["H", 0.3333, 1.0, 0.3627], ["H", 0.1667, 0.1667, 0.3627], ["H", 0.3333, 0.5, 0.3627], ["H", 0.5, 0.8333, 0.3627], ["H", 0.6667, 0.6667, 0.3627], ["H", 0.6667, 0.1667, 0.3627], ["H", 0.8333, 0.5, 0.3627], ["H", 0.0, 0.8333, 0.3627], ["H", 1.0, 0.3333, 0.3627], ["Ga", 0.9957, 0.4932, 0.0015], ["Ga", 0.1665, 0.8274, 0.0002], ["Ga", 0.9962, 0.9969, 0.0001], ["Ga", 0.167, 0.3342, 0.9998], ["Ga", 0.3321, 0.662, 0.9978], ["Ga", 0.3347, 0.1721, 0.9982], ["Ga", 0.5014, 0.5028, 0.9996], ["Ga", 0.6656, 0.8321, 0.9994], ["Ga", 0.4996, 0.9989, 0.0063], ["Ga", 0.6649, 0.337, 0.0004], ["Ga", 0.8348, 0.6662, 0.002], ["Ga", 0.8373, 0.1638, 0.9991], ["N", 0.1666, 0.6612, 0.014], ["N", 0.3325, 0.0011, 0.0133], ["N", 0.165, 0.1645, 0.0134], ["N", 0.3348, 0.5009, 0.0145], ["N", 0.4967, 0.8306, 0.0144], ["N", 0.4994, 0.3354, 0.0151], ["N", 0.6682, 0.6681, 0.0146], ["N", 0.8304, 0.9965, 0.0152], ["N", 0.6682, 0.168, 0.0127], ["N", 0.8318, 0.498, 0.016], ["N", 0.0038, 0.8337, 0.0152], ["N", 0.9981, 0.3291, 0.0157], ["Ga", 0.1671, 0.6657, 0.0585], ["Ga", 0.3317, 0.0008, 0.059], ["Ga", 0.1663, 0.1667, 0.058], ["Ga", 0.3336, 0.5001, 0.0584], ["Ga", 0.4995, 0.8312, 0.0592], ["Ga", 0.4999, 0.3339, 0.0587], ["Ga", 0.6666, 0.6665, 0.0587], ["Ga", 0.8331, 0.9994, 0.0588], ["Ga", 0.6692, 0.1687, 0.0589], ["Ga", 0.8334, 0.5, 0.0594], ["Ga", 0.0005, 0.8337, 0.059], ["Ga", 0.0001, 0.3328, 0.059], ["N", 0.0, 0.5, 0.0733], ["N", 0.1667, 0.8333, 0.0733], ["N", 0.0, 0.0, 0.0733], ["N", 0.1667, 0.3333, 0.0733], ["N", 0.3333, 0.6667, 0.0733], ["N", 0.3333, 0.1667, 0.0733], ["N", 0.5, 0.5, 0.0733], ["N", 0.6667, 0.8333, 0.0733], ["N", 0.5, 0.0, 0.0733], ["N", 0.6667, 0.3333, 0.0733], ["N", 0.8333, 0.6667, 0.0733], ["N", 0.8333, 0.1667, 0.0733], ["Ga", 0.0, 0.5, 0.1177], ["Ga", 0.1667, 0.8333, 0.1177], ["Ga", 0.0, 0.0, 0.1177], ["Ga", 0.1667, 0.3333, 0.1177], ["Ga", 0.3333, 0.6667, 0.1177], ["Ga", 0.3333, 0.1667, 0.1177], ["Ga", 0.5, 0.5, 0.1177], ["Ga", 0.6667, 0.8333, 0.1177], ["Ga", 0.5, 0.0, 0.1177], ["Ga", 0.6667, 0.3333, 0.1177], ["Ga", 0.8333, 0.6667, 0.1177], ["Ga", 0.8333, 0.1667, 0.1177], ["N", 0.1667, 0.6667, 0.1322], ["N", 0.3333, 1.0, 0.1322], ["N", 0.1667, 0.1667, 0.1322], ["N", 0.3333, 0.5, 0.1322], ["N", 0.5, 0.8333, 0.1322], ["N", 0.5, 0.3333, 0.1322], ["N", 0.6667, 0.6667, 0.1322], ["N", 0.8333, 1.0, 0.1322], ["N", 0.6667, 0.1667, 0.1322], ["N", 0.8333, 0.5, 0.1322], ["N", 0.0, 0.8333, 0.1322], ["N", 1.0, 0.3333, 0.1322], ["Ga", 0.1667, 0.6667, 0.1765], ["Ga", 0.3333, 1.0, 0.1765], ["Ga", 0.1667, 0.1667, 0.1765], ["Ga", 0.3333, 0.5, 0.1765], ["Ga", 0.5, 0.8333, 0.1765], ["Ga", 0.5, 0.3333, 0.1765], ["Ga", 0.6667, 0.6667, 0.1765], ["Ga", 0.8333, 1.0, 0.1765], ["Ga", 0.6667, 0.1667, 0.1765], ["Ga", 0.8333, 0.5, 0.1765], ["Ga", 0.0, 0.8333, 0.1765], ["Ga", 1.0, 0.3333, 0.1765], ["N", 0.0, 0.5, 0.191], ["N", 0.1667, 0.8333, 0.191], ["N", 0.0, 0.0, 0.191], ["N", 0.1667, 0.3333, 0.191], ["N", 0.3333, 0.6667, 0.191], ["N", 0.3333, 0.1667, 0.191], ["N", 0.5, 0.5, 0.191], ["N", 0.6667, 0.8333, 0.191], ["N", 0.5, 0.0, 0.191], ["N", 0.6667, 0.3333, 0.191], ["N", 0.8333, 0.6667, 0.191], ["N", 0.8333, 0.1667, 0.191], ["Ga", 0.0, 0.5, 0.2354], ["Ga", 0.1667, 0.8333, 0.2354], ["Ga", 0.0, 0.0, 0.2354], ["Ga", 0.1667, 0.3333, 0.2354], ["Ga", 0.3333, 0.6667, 0.2354], ["Ga", 0.3333, 0.1667, 0.2354], ["Ga", 0.5, 0.5, 0.2354], ["Ga", 0.6667, 0.8333, 0.2354], ["Ga", 0.5, 0.0, 0.2354], ["Ga", 0.6667, 0.3333, 0.2354], ["Ga", 0.8333, 0.6667, 0.2354], ["Ga", 0.8333, 0.1667, 0.2354], ["N", 0.1667, 0.6667, 0.2499], ["N", 0.3333, 1.0, 0.2499], ["N", 0.1667, 0.1667, 0.2499], ["N", 0.3333, 0.5, 0.2499], ["N", 0.5, 0.8333, 0.2499], ["N", 0.5, 0.3333, 0.2499], ["N", 0.6667, 0.6667, 0.2499], ["N", 0.8333, 1.0, 0.2499], ["N", 0.6667, 0.1667, 0.2499], ["N", 0.8333, 0.5, 0.2499], ["N", 0.0, 0.8333, 0.2499], ["N", 1.0, 0.3333, 0.2499], ["H", 0.3333, 1.0, 0.273], ["H", 0.1667, 0.1667, 0.273], ["H", 0.3333, 0.5, 0.273], ["H", 0.5, 0.8333, 0.273], ["H", 0.6667, 0.6667, 0.273], ["H", 0.6667, 0.1667, 0.273], ["H", 0.8333, 0.5, 0.273], ["H", 0.0, 0.8333, 0.273], ["H", 1.0, 0.3333, 0.273], ["O", 0.0096, 0.024, 0.6778], ["O", 0.6469, 0.7568, 0.9064], ["O", 0.2223, 0.2252, 0.7213], ["O", 0.9963, 0.2997, 0.7987], ["O", 0.6003, 0.1899, 0.8073], ["Hf", 0.7469, 0.2328, 0.7114], ["O", 0.1644, 0.8099, 0.9585], ["O", 0.7215, 0.057, 0.9055], ["O", 0.5959, 0.509, 0.8522], ["O", 0.7559, 0.7963, 0.8396], ["O", 0.7068, 0.1912, 0.7591], ["O", 0.9488, 0.3473, 0.7219], ["O", 0.9811, 0.6916, 0.741], ["O", 0.0038, 0.1595, 0.9085], ["O", 0.1381, 0.9673, 0.7344], ["O", 0.1699, 0.9727, 0.9073], ["Ti", 0.3742, 0.0515, 0.8922], ["Ti", 0.0895, 0.3125, 0.7144], ["Ti", 0.5369, 0.654, 0.698], ["O", 0.8725, 0.6812, 0.6798], ["O", 0.9555, 0.4558, 0.9606], ["O", 0.0927, 0.4938, 0.8441], ["O", 0.3464, 0.674, 0.9557], ["Ti", 0.2843, 0.6472, 0.8612], ["O", 0.0345, 0.9722, 0.8432], ["Ti", 0.8132, 0.9841, 0.7043], ["O", 0.9631, 0.9562, 0.9591], ["O", 0.8526, 0.3678, 0.9073], ["Hf", 0.9752, 0.5317, 0.8748], ["O", 0.4491, 0.4852, 0.9042], ["Hf", 0.8003, 0.9665, 0.929], ["O", 0.1513, 0.8794, 0.6762], ["O", 0.2323, 0.6906, 0.7787], ["O", 0.1562, 0.15, 0.7805], ["O", 0.3101, 0.219, 0.8926], ["O", 0.5057, 0.4899, 0.6764], ["O", 0.5329, 0.6882, 0.7908], ["Hf", 0.7728, 0.6081, 0.75], ["O", 0.8561, 0.1481, 0.9582], ["O", 0.3734, 0.7756, 0.8334], ["O", 0.7131, 0.5232, 0.9095], ["Ti", 0.6868, 0.8341, 0.8038], ["O", 0.8452, 0.0128, 0.788], ["Hf", 0.0161, 0.8337, 0.9347], ["Ti", 0.5152, 0.1397, 0.7614], ["O", 0.6802, 0.8132, 0.6783], ["O", 0.4257, 0.9475, 0.7514], ["O", 0.7767, 0.3941, 0.8532], ["O", 0.0356, 0.5648, 0.6771], ["Ti", 0.9257, 0.8021, 0.8242], ["O", 0.4176, 0.2735, 0.8271], ["O", 0.8611, 0.6603, 0.9607], ["Hf", 0.9684, 0.9664, 0.7601], ["Ti", 0.2868, 0.2997, 0.7582], ["Hf", 0.201, 0.8356, 0.7594], ["O", 0.3824, 0.6895, 0.8993], ["O", 0.6687, 0.3214, 0.6771], ["Ti", 0.8285, 0.4979, 0.938], ["O", 0.6629, 0.3711, 0.9589], ["O", 0.9046, 0.8779, 0.9013], ["O", 0.3202, 0.5056, 0.8493], ["Hf", 0.6385, 0.3842, 0.8229], ["O", 0.1592, 0.3591, 0.9597], ["O", 0.9052, 0.6769, 0.8539], ["O", 0.2839, 0.4286, 0.793], ["O", 0.5401, 0.2218, 0.9035], ["O", 0.3404, 0.0234, 0.7912], ["O", 0.6147, 0.9565, 0.8092], ["O", 0.8218, 0.8449, 0.7295], ["O", 0.1451, 0.3497, 0.6768], ["Hf", 0.7302, 0.6701, 0.8796], ["O", 0.5843, 0.5528, 0.7286], ["Hf", 0.3863, 0.3813, 0.8621], ["O", 0.2916, 0.0034, 0.8506], ["O", 0.8261, 0.148, 0.6782], ["Hf", 0.71, 0.1955, 0.8803], ["Hf", 0.3502, 0.6123, 0.7681], ["O", 0.729, 0.4289, 0.7286], ["Ti", 0.1428, 0.3717, 0.8228], ["O", 0.369, 0.9217, 0.916], ["Hf", 0.4384, 0.8661, 0.7093], ["Hf", 0.0951, 0.0795, 0.8842], ["Ti", 0.1722, 0.0497, 0.696], ["Hf", 0.2298, 0.7151, 0.923], ["O", 0.9597, 0.1116, 0.7304], ["O", 0.3999, 0.6844, 0.6782], ["O", 0.4478, 0.2869, 0.7569], ["Ti", 0.486, 0.6485, 0.9291], ["O", 0.5207, 0.0463, 0.8657], ["O", 0.8083, 0.174, 0.8451], ["O", 0.0759, 0.8809, 0.7943], ["O", 0.5071, 0.5228, 0.9579], ["O", 0.2294, 0.7728, 0.7181], ["O", 0.3418, 0.1753, 0.6777], ["Hf", 0.0095, 0.3252, 0.9327], ["Hf", 0.4927, 0.3493, 0.93], ["O", 0.7339, 0.5095, 0.7898], ["O", 0.8228, 0.7781, 0.7853], ["Hf", 0.789, 0.1583, 0.8005], ["O", 0.6464, 0.8326, 0.9583], ["O", 0.5282, 0.1685, 0.7205], ["Ti", 0.0309, 0.6999, 0.6974], ["O", 0.2455, 0.4434, 0.7391], ["O", 0.3628, 0.2097, 0.9581], ["O", 0.9902, 0.6501, 0.9146], ["O", 0.1161, 0.4999, 0.9066], ["O", 0.4756, 0.9777, 0.6741], ["Hf", 0.4478, 0.9764, 0.8253], ["O", 0.1746, 0.7165, 0.8766], ["Hf", 0.2236, 0.084, 0.8178], ["O", 0.1708, 0.234, 0.8455], ["O", 0.4755, 0.7186, 0.7317], ["O", 0.669, 0.0018, 0.7187], ["Hf", 0.5428, 0.3572, 0.7074]]}, "structure_after_r2scan": {"lattice_angstrom": [[9.567, 5.524, 0.0], [-9.567, 5.524, 0.0], [0.0, 0.0, 44.14]], "sites_fractional": [["Ga", 0.0055, 0.507, 0.6368], ["Ga", 0.1702, 0.8416, 0.6352], ["Ga", 0.001, 0.0007, 0.6352], ["Ga", 0.1647, 0.3346, 0.6362], ["Ga", 0.3418, 0.6697, 0.6369], ["Ga", 0.3373, 0.169, 0.6355], ["Ga", 0.4998, 0.4965, 0.6337], ["Ga", 0.6683, 0.831, 0.6351], ["Ga", 0.5004, 0.9994, 0.6343], ["Ga", 0.67, 0.3318, 0.6353], ["Ga", 0.8378, 0.6678, 0.6378], ["Ga", 0.8336, 0.1656, 0.6366], ["N", 0.1758, 0.6741, 0.6223], ["N", 0.3354, 0.0039, 0.6202], ["N", 0.1686, 0.1693, 0.6216], ["N", 0.3331, 0.4995, 0.6214], ["N", 0.505, 0.8335, 0.6204], ["N", 0.5032, 0.3326, 0.6207], ["N", 0.6697, 0.6647, 0.6216], ["N", 0.8342, 0.9994, 0.6215], ["N", 0.6686, 0.1655, 0.6209], ["N", 0.8361, 0.5014, 0.6218], ["N", 0.9997, 0.8343, 0.6207], ["N", 0.9983, 0.3361, 0.6219], ["Ga", 0.1684, 0.6679, 0.5776], ["Ga", 0.3333, 0.0005, 0.5765], ["Ga", 0.1671, 0.1672, 0.5772], ["Ga", 0.3328, 0.5, 0.5771], ["Ga", 0.5005, 0.8331, 0.5767], ["Ga", 0.5004, 0.3327, 0.5766], ["Ga", 0.6681, 0.6667, 0.5772], ["Ga", 0.8334, 0.0001, 0.5771], ["Ga", 0.6672, 0.1665, 0.577], ["Ga", 0.834, 0.5007, 0.5775], ["Ga", 0.9994, 0.8331, 0.5769], ["Ga", 0.9993, 0.3339, 0.5775], ["N", 0.0, 0.5, 0.5623], ["N", 0.1667, 0.8333, 0.5623], ["N", 0.0, 0.0, 0.5623], ["N", 0.1667, 0.3333, 0.5623], ["N", 0.3333, 0.6667, 0.5623], ["N", 0.3333, 0.1667, 0.5623], ["N", 0.5, 0.5, 0.5623], ["N", 0.6667, 0.8333, 0.5623], ["N", 0.5, 0.0, 0.5623], ["N", 0.6667, 0.3333, 0.5623], ["N", 0.8333, 0.6667, 0.5623], ["N", 0.8333, 0.1667, 0.5623], ["Ga", 0.0, 0.5, 0.518], ["Ga", 0.1667, 0.8333, 0.518], ["Ga", 0.0, 0.0, 0.518], ["Ga", 0.1667, 0.3333, 0.518], ["Ga", 0.3333, 0.6667, 0.518], ["Ga", 0.3333, 0.1667, 0.518], ["Ga", 0.5, 0.5, 0.518], ["Ga", 0.6667, 0.8333, 0.518], ["Ga", 0.5, 0.0, 0.518], ["Ga", 0.6667, 0.3333, 0.518], ["Ga", 0.8333, 0.6667, 0.518], ["Ga", 0.8333, 0.1667, 0.518], ["N", 0.1667, 0.6667, 0.5035], ["N", 0.3333, 1.0, 0.5035], ["N", 0.1667, 0.1667, 0.5035], ["N", 0.3333, 0.5, 0.5035], ["N", 0.5, 0.8333, 0.5035], ["N", 0.5, 0.3333, 0.5035], ["N", 0.6667, 0.6667, 0.5035], ["N", 0.8333, 1.0, 0.5035], ["N", 0.6667, 0.1667, 0.5035], ["N", 0.8333, 0.5, 0.5035], ["N", 0.0, 0.8333, 0.5035], ["N", 1.0, 0.3333, 0.5035], ["Ga", 0.1667, 0.6667, 0.4591], ["Ga", 0.3333, 1.0, 0.4591], ["Ga", 0.1667, 0.1667, 0.4591], ["Ga", 0.3333, 0.5, 0.4591], ["Ga", 0.5, 0.8333, 0.4591], ["Ga", 0.5, 0.3333, 0.4591], ["Ga", 0.6667, 0.6667, 0.4591], ["Ga", 0.8333, 1.0, 0.4591], ["Ga", 0.6667, 0.1667, 0.4591], ["Ga", 0.8333, 0.5, 0.4591], ["Ga", 0.0, 0.8333, 0.4591], ["Ga", 1.0, 0.3333, 0.4591], ["N", 0.0, 0.5, 0.4446], ["N", 0.1667, 0.8333, 0.4446], ["N", 0.0, 0.0, 0.4446], ["N", 0.1667, 0.3333, 0.4446], ["N", 0.3333, 0.6667, 0.4446], ["N", 0.3333, 0.1667, 0.4446], ["N", 0.5, 0.5, 0.4446], ["N", 0.6667, 0.8333, 0.4446], ["N", 0.5, 0.0, 0.4446], ["N", 0.6667, 0.3333, 0.4446], ["N", 0.8333, 0.6667, 0.4446], ["N", 0.8333, 0.1667, 0.4446], ["Ga", 0.0, 0.5, 0.4003], ["Ga", 0.1667, 0.8333, 0.4003], ["Ga", 0.0, 0.0, 0.4003], ["Ga", 0.1667, 0.3333, 0.4003], ["Ga", 0.3333, 0.6667, 0.4003], ["Ga", 0.3333, 0.1667, 0.4003], ["Ga", 0.5, 0.5, 0.4003], ["Ga", 0.6667, 0.8333, 0.4003], ["Ga", 0.5, 0.0, 0.4003], ["Ga", 0.6667, 0.3333, 0.4003], ["Ga", 0.8333, 0.6667, 0.4003], ["Ga", 0.8333, 0.1667, 0.4003], ["N", 0.1667, 0.6667, 0.3858], ["N", 0.3333, 1.0, 0.3858], ["N", 0.1667, 0.1667, 0.3858], ["N", 0.3333, 0.5, 0.3858], ["N", 0.5, 0.8333, 0.3858], ["N", 0.5, 0.3333, 0.3858], ["N", 0.6667, 0.6667, 0.3858], ["N", 0.8333, 1.0, 0.3858], ["N", 0.6667, 0.1667, 0.3858], ["N", 0.8333, 0.5, 0.3858], ["N", 0.0, 0.8333, 0.3858], ["N", 1.0, 0.3333, 0.3858], ["H", 0.3333, 1.0, 0.3627], ["H", 0.1667, 0.1667, 0.3627], ["H", 0.3333, 0.5, 0.3627], ["H", 0.5, 0.8333, 0.3627], ["H", 0.6667, 0.6667, 0.3627], ["H", 0.6667, 0.1667, 0.3627], ["H", 0.8333, 0.5, 0.3627], ["H", 0.0, 0.8333, 0.3627], ["H", 1.0, 0.3333, 0.3627], ["Ga", 0.9942, 0.4933, 0.0013], ["Ga", 0.1647, 0.828, 0.9998], ["Ga", 0.9944, 0.9966, 1.0], ["Ga", 0.1654, 0.3343, 0.9993], ["Ga", 0.3304, 0.6629, 0.9981], ["Ga", 0.3334, 0.1727, 0.9977], ["Ga", 0.4988, 0.5026, 0.9986], ["Ga", 0.6635, 0.832, 0.9993], ["Ga", 0.4985, 0.9994, 0.006], ["Ga", 0.6626, 0.337, 0.0], ["Ga", 0.8333, 0.6661, 0.0016], ["Ga", 0.8357, 0.1638, 0.999], ["N", 0.1648, 0.6619, 0.014], ["N", 0.3311, 0.0015, 0.0131], ["N", 0.1637, 0.1647, 0.0132], ["N", 0.3334, 0.501, 0.0142], ["N", 0.4956, 0.8311, 0.0145], ["N", 0.4979, 0.3363, 0.0148], ["N", 0.6659, 0.6673, 0.0141], ["N", 0.8285, 0.9962, 0.015], ["N", 0.6669, 0.1686, 0.0128], ["N", 0.8303, 0.498, 0.0157], ["N", 0.0018, 0.8333, 0.015], ["N", 0.9972, 0.3294, 0.0155], ["Ga", 0.1667, 0.6657, 0.0584], ["Ga", 0.3314, 0.0007, 0.0588], ["Ga", 0.1662, 0.1667, 0.0578], ["Ga", 0.3334, 0.5, 0.0582], ["Ga", 0.4994, 0.8312, 0.0592], ["Ga", 0.4996, 0.3344, 0.0585], ["Ga", 0.6662, 0.6663, 0.0584], ["Ga", 0.8328, 0.9994, 0.0587], ["Ga", 0.6689, 0.1689, 0.0588], ["Ga", 0.8332, 0.5, 0.0592], ["Ga", 0.0002, 0.8336, 0.0588], ["Ga", 0.0001, 0.3328, 0.0589], ["N", 0.0, 0.5, 0.0733], ["N", 0.1667, 0.8333, 0.0733], ["N", 0.0, 0.0, 0.0733], ["N", 0.1667, 0.3333, 0.0733], ["N", 0.3333, 0.6667, 0.0733], ["N", 0.3333, 0.1667, 0.0733], ["N", 0.5, 0.5, 0.0733], ["N", 0.6667, 0.8333, 0.0733], ["N", 0.5, 0.0, 0.0733], ["N", 0.6667, 0.3333, 0.0733], ["N", 0.8333, 0.6667, 0.0733], ["N", 0.8333, 0.1667, 0.0733], ["Ga", 0.0, 0.5, 0.1177], ["Ga", 0.1667, 0.8333, 0.1177], ["Ga", 0.0, 0.0, 0.1177], ["Ga", 0.1667, 0.3333, 0.1177], ["Ga", 0.3333, 0.6667, 0.1177], ["Ga", 0.3333, 0.1667, 0.1177], ["Ga", 0.5, 0.5, 0.1177], ["Ga", 0.6667, 0.8333, 0.1177], ["Ga", 0.5, 0.0, 0.1177], ["Ga", 0.6667, 0.3333, 0.1177], ["Ga", 0.8333, 0.6667, 0.1177], ["Ga", 0.8333, 0.1667, 0.1177], ["N", 0.1667, 0.6667, 0.1322], ["N", 0.3333, 1.0, 0.1322], ["N", 0.1667, 0.1667, 0.1322], ["N", 0.3333, 0.5, 0.1322], ["N", 0.5, 0.8333, 0.1322], ["N", 0.5, 0.3333, 0.1322], ["N", 0.6667, 0.6667, 0.1322], ["N", 0.8333, 1.0, 0.1322], ["N", 0.6667, 0.1667, 0.1322], ["N", 0.8333, 0.5, 0.1322], ["N", 0.0, 0.8333, 0.1322], ["N", 1.0, 0.3333, 0.1322], ["Ga", 0.1667, 0.6667, 0.1765], ["Ga", 0.3333, 1.0, 0.1765], ["Ga", 0.1667, 0.1667, 0.1765], ["Ga", 0.3333, 0.5, 0.1765], ["Ga", 0.5, 0.8333, 0.1765], ["Ga", 0.5, 0.3333, 0.1765], ["Ga", 0.6667, 0.6667, 0.1765], ["Ga", 0.8333, 1.0, 0.1765], ["Ga", 0.6667, 0.1667, 0.1765], ["Ga", 0.8333, 0.5, 0.1765], ["Ga", 0.0, 0.8333, 0.1765], ["Ga", 1.0, 0.3333, 0.1765], ["N", 0.0, 0.5, 0.191], ["N", 0.1667, 0.8333, 0.191], ["N", 0.0, 0.0, 0.191], ["N", 0.1667, 0.3333, 0.191], ["N", 0.3333, 0.6667, 0.191], ["N", 0.3333, 0.1667, 0.191], ["N", 0.5, 0.5, 0.191], ["N", 0.6667, 0.8333, 0.191], ["N", 0.5, 0.0, 0.191], ["N", 0.6667, 0.3333, 0.191], ["N", 0.8333, 0.6667, 0.191], ["N", 0.8333, 0.1667, 0.191], ["Ga", 0.0, 0.5, 0.2354], ["Ga", 0.1667, 0.8333, 0.2354], ["Ga", 0.0, 0.0, 0.2354], ["Ga", 0.1667, 0.3333, 0.2354], ["Ga", 0.3333, 0.6667, 0.2354], ["Ga", 0.3333, 0.1667, 0.2354], ["Ga", 0.5, 0.5, 0.2354], ["Ga", 0.6667, 0.8333, 0.2354], ["Ga", 0.5, 0.0, 0.2354], ["Ga", 0.6667, 0.3333, 0.2354], ["Ga", 0.8333, 0.6667, 0.2354], ["Ga", 0.8333, 0.1667, 0.2354], ["N", 0.1667, 0.6667, 0.2499], ["N", 0.3333, 1.0, 0.2499], ["N", 0.1667, 0.1667, 0.2499], ["N", 0.3333, 0.5, 0.2499], ["N", 0.5, 0.8333, 0.2499], ["N", 0.5, 0.3333, 0.2499], ["N", 0.6667, 0.6667, 0.2499], ["N", 0.8333, 1.0, 0.2499], ["N", 0.6667, 0.1667, 0.2499], ["N", 0.8333, 0.5, 0.2499], ["N", 0.0, 0.8333, 0.2499], ["N", 1.0, 0.3333, 0.2499], ["H", 0.3333, 1.0, 0.273], ["H", 0.1667, 0.1667, 0.273], ["H", 0.3333, 0.5, 0.273], ["H", 0.5, 0.8333, 0.273], ["H", 0.6667, 0.6667, 0.273], ["H", 0.6667, 0.1667, 0.273], ["H", 0.8333, 0.5, 0.273], ["H", 0.0, 0.8333, 0.273], ["H", 1.0, 0.3333, 0.273], ["O", 0.0049, 0.0175, 0.6778], ["O", 0.6453, 0.7657, 0.9059], ["O", 0.2126, 0.2155, 0.7219], ["O", 0.9852, 0.29, 0.7984], ["O", 0.5888, 0.1773, 0.8072], ["Hf", 0.7379, 0.2247, 0.7114], ["O", 0.1578, 0.8076, 0.9583], ["O", 0.7171, 0.0573, 0.9061], ["O", 0.5853, 0.5, 0.8487], ["O", 0.7431, 0.7871, 0.8404], ["O", 0.6969, 0.1822, 0.7589], ["O", 0.9404, 0.3373, 0.7213], ["O", 0.9733, 0.6833, 0.7411], ["O", 0.9976, 0.1583, 0.9082], ["O", 0.128, 0.9567, 0.7345], ["O", 0.1674, 0.9748, 0.9081], ["Ti", 0.3676, 0.0447, 0.8928], ["Ti", 0.0815, 0.3033, 0.7146], ["Ti", 0.5311, 0.6469, 0.6982], ["O", 0.8708, 0.6793, 0.6792], ["O", 0.9566, 0.4584, 0.9604], ["O", 0.0793, 0.4869, 0.8443], ["O", 0.3424, 0.6746, 0.956], ["Ti", 0.2728, 0.6393, 0.862], ["O", 0.0244, 0.9643, 0.8438], ["Ti", 0.8041, 0.9748, 0.7049], ["O", 0.9582, 0.9543, 0.9593], ["O", 0.8478, 0.3649, 0.9071], ["Hf", 0.9631, 0.5286, 0.8745], ["O", 0.4768, 0.5041, 0.9001], ["Hf", 0.7971, 0.9662, 0.9286], ["O", 0.149, 0.8761, 0.6762], ["O", 0.2226, 0.681, 0.7785], ["O", 0.1453, 0.1383, 0.7807], ["O", 0.3065, 0.2283, 0.8938], ["O", 0.5008, 0.4853, 0.676], ["O", 0.5228, 0.6776, 0.7906], ["Hf", 0.7657, 0.5987, 0.75], ["O", 0.8514, 0.1481, 0.9582], ["O", 0.3608, 0.7657, 0.8337], ["O", 0.7137, 0.5171, 0.9087], ["Ti", 0.6757, 0.8237, 0.8041], ["O", 0.8336, 0.0014, 0.7882], ["Hf", 0.0086, 0.8314, 0.9341], ["Ti", 0.5051, 0.1299, 0.7614], ["O", 0.6744, 0.8061, 0.6781], ["O", 0.4159, 0.9403, 0.7509], ["O", 0.7656, 0.385, 0.8526], ["O", 0.0318, 0.5604, 0.677], ["Ti", 0.9134, 0.7938, 0.8255], ["O", 0.4053, 0.2633, 0.8261], ["O", 0.8541, 0.6582, 0.9603], ["Hf", 0.9582, 0.9559, 0.7606], ["Ti", 0.2767, 0.2902, 0.759], ["Hf", 0.1908, 0.8261, 0.7598], ["O", 0.3759, 0.6837, 0.8997], ["O", 0.6603, 0.3134, 0.6768], ["Ti", 0.8259, 0.4956, 0.938], ["O", 0.6586, 0.3687, 0.9585], ["O", 0.9029, 0.8812, 0.9016], ["O", 0.3063, 0.4965, 0.8496], ["Hf", 0.6278, 0.372, 0.8218], ["O", 0.156, 0.3558, 0.9591], ["O", 0.8893, 0.6663, 0.8549], ["O", 0.2708, 0.4185, 0.7936], ["O", 0.5326, 0.2166, 0.9035], ["O", 0.328, 0.0095, 0.7919], ["O", 0.6029, 0.9459, 0.809], ["O", 0.8129, 0.8352, 0.7297], ["O", 0.1394, 0.3407, 0.677], ["Hf", 0.6992, 0.6502, 0.8794], ["O", 0.5782, 0.5455, 0.7285], ["Hf", 0.3781, 0.3754, 0.8606], ["O", 0.2843, 0.0006, 0.8517], ["O", 0.8146, 0.1376, 0.678], ["Hf", 0.7028, 0.191, 0.8801], ["Hf", 0.3394, 0.6021, 0.7683], ["O", 0.7221, 0.4215, 0.7279], ["Ti", 0.1287, 0.3628, 0.8233], ["O", 0.3623, 0.9134, 0.9158], ["Hf", 0.4299, 0.8564, 0.7093], ["Hf", 0.0894, 0.0772, 0.8846], ["Ti", 0.166, 0.0435, 0.6965], ["Hf", 0.2198, 0.7077, 0.9237], ["O", 0.9506, 0.1013, 0.7306], ["O", 0.3957, 0.6796, 0.6778], ["O", 0.4373, 0.278, 0.7571], ["Ti", 0.4876, 0.658, 0.9295], ["O", 0.5139, 0.0402, 0.866], ["O", 0.7973, 0.164, 0.8449], ["O", 0.0639, 0.8703, 0.795], ["O", 0.4994, 0.5209, 0.9565], ["O", 0.2216, 0.7658, 0.7182], ["O", 0.336, 0.1725, 0.6779], ["Hf", 0.0052, 0.3228, 0.9325], ["Hf", 0.4899, 0.3492, 0.9289], ["O", 0.7259, 0.4953, 0.7889], ["O", 0.8114, 0.7669, 0.7859], ["Hf", 0.7779, 0.1473, 0.8004], ["O", 0.6395, 0.8286, 0.958], ["O", 0.5202, 0.1624, 0.7206], ["Ti", 0.0266, 0.6951, 0.6974], ["O", 0.236, 0.4339, 0.7394], ["O", 0.362, 0.2113, 0.9577], ["O", 0.9872, 0.6484, 0.9148], ["O", 0.1119, 0.4973, 0.9064], ["O", 0.4684, 0.9697, 0.6742], ["Hf", 0.4384, 0.9671, 0.826], ["O", 0.1652, 0.7116, 0.8764], ["Hf", 0.2122, 0.0728, 0.818], ["O", 0.1612, 0.2257, 0.8453], ["O", 0.4635, 0.7068, 0.7317], ["O", 0.6596, 0.9916, 0.719], ["Hf", 0.5349, 0.3499, 0.7072]]}, "definitions": "The barrier for holes is the channel's valence edge less the insulator's, and that for electrons is the insulator's conduction edge less the channel's. By our own rule, the glass's valence edge passes over one filled level for every 20 anions, which in oxides usually puts it 0.2 to 0.7 eV under the highest, and with nitrogen can put it further. Its conduction edge passes over up to as many empty levels that are spread over fewer than ten atoms.", "run_times": ["r²SCAN and HSE06 on the channel's crystal (4 atoms): 11 s on 16 vCPUs (Intel Xeon).", "melt, quench and vibrations of the glass with PET-MAD, 6 runs (105 atoms): 1,919 to 3,175 s each on 4 vCPUs (AMD EPYC).", "r²SCAN relaxation of the glass in the DFT code, 6 runs (105 atoms): 136 to 359 s each on 16 vCPUs (AMD EPYC).", "levels of the glass in the DFT code, once with HSE06 and twice with dielectric-dependent PBE0, 6 runs (105 atoms): 445 to 846 s each on 16 vCPUs (AMD EPYC, Intel Xeon).", "melt and quench of the insulator on the channel with PET-MAD, 10 runs (282 atoms): 1,068 to 2,437 s each on 16 vCPUs (AMD EPYC, Intel Xeon).", "r²SCAN relaxation of the stack in the DFT code, 10 runs (372 atoms): 495 to 902 s each on 16 vCPUs (AMD EPYC, Intel Xeon)."]}